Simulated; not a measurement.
{"formula": "NiCu3", "space_group": "Pmmm", "property": "electron–phonon coupling and superconductivity", "method": {"name": "Harmonic phonons and their coupling to the electrons by linear response in r²SCAN, without spin–orbit coupling, and then the isotropic Eliashberg equations, with an assumed μ* of 0.13, the conventional value (arXiv:cond-mat/9604124), which we take at the phonons' root mean square energy", "program": "dft", "known_error": "In our tests on 39 superconductors it gave 0.3 to 5.5 times the measured transition temperature, and typically 1.3 times, on 20 its λ was typically 1.5 times the value inferred from experiment, and a few metals that hardly superconduct, or don't, got transitions of up to 12 K."}, "notes": ["The mesh of phonons stands for a supercell 12 Å wide. The electrons' smearing of 0.4 eV, with which the phonons were calculated, can hide a weak charge-density wave. For the sums over the Fermi surface, the phonons and their coupling were interpolated onto a much denser mesh.", "A transition temperature of zero means that none was found down to 0.1 K."], "caution": "Some of these results are doubtful; see the notes after them.", "values": {"electron_phonon_coupling_lambda": 0.1, "lambda_by_the_element_that_moves": {"Ni": 0.02, "Cu": 0.07}, "three_lowest_branches_share_of_lambda_percent": 32, "most_strongly_coupled_share_of_the_zone_that_gives_half_of_lambda_percent": 43, "superconducting_temperature_K": 0.0, "superconducting_temperature_at_other_mu_star_K": {"0.10": 0, "0.16": 0}, "superconducting_temperature_anisotropic_K": 0.0, "sommerfeld_coefficient_with_phonon_enhancement_mJ_per_K2_per_mol_of_formula_units": 4.7, "states_of_both_spins_at_fermi_level_per_eV_per_atom": 0.45, "plasma_energy_eV": 6.1, "root_mean_square_fermi_speed_1e6_m_per_s": 0.59, "coupling_weighted_logarithmic_mean_phonon_energy_meV": 19, "coupling_weighted_root_mean_square_phonon_energy_meV": 22, "lambda_times_mean_square_phonon_energy_meV2": 48, "phonon_energy_below_which_half_of_lambda_lies_meV": 21, "highest_phonon_energy_meV": 35}, "structure": {"cell": {"a": 2.513, "b": 3.518, "c": 5.034}, "sites": [["Ni", "1a", 0, 0, 0], ["Cu", "1c", 0, 0, 0.5], ["Cu", "2t", 0.5, 0.5, 0.2463]], "relaxed_in": "r²SCAN", "starting_structure": "a calculated one from the Alexandria database"}, "ground_state": {"method": "r²SCAN", "program": "dft", "energy_above_hull_meV_per_atom": 29, "magnetic_order": "none"}, "notes_on_the_results": {"notes": ["The density of states is averaged over much less than 0.1 eV, and a mean over that range differs from it.", "With an eighth of the points on the mesh for the Fermi surface, λ comes out within 1%. The full mesh's density of states is within 3% of the converged one. The phonons' own mesh wasn't refined."]}, "run_times": {"this_property": ["r²SCAN single point (4 atoms, 210 k-points): 7 s on 4 vCPUs (AMD EPYC).", "r²SCAN relaxation (4 atoms, 864 k-points, 6 steps): 18 s on 4 vCPUs (AMD EPYC).", "r²SCAN relaxation (4 atoms, 4,760 k-points, 5 steps): 20 s on 16 vCPUs (AMD EPYC).", "r²SCAN DFPT electron–phonon coupling with its ground state, Boltzmann resistivity and Eliashberg equations (4 atoms, 864 k-points, 32-point q-mesh, 10,976-point fine k- and q-mesh): 30 min on 60 vCPUs (AMD EPYC).", "Together these used 30 vCPU-hours."]}}